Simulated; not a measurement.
{"series": "Loss of X from SeHX as a radical, in the gas", "what_changes": "the ligand X", "about": "These values are gathered from the members' own records, and the series may have further members that aren't given here. A pair of members is compared in the methods that have both. The methods disagree on it if two put it in opposite orders, each by more than any stated margin, and it's otherwise too close to tell if one is within that margin. Signs are counted likewise. A percentage is null where the mean size is within the margin. Agreement between methods doesn't show that they're right.", "quantities": [{"quantity": "the reaction's enthalpy at 298 K, in kJ/mol", "methods_and_checks": ["Single points, in Gaussian bases, on PBE0-D3(BJ) structures, with shared vibrational and spin–orbit terms. CCSD(T) is in a triple-zeta basis, with MP2's correction to quadruple zeta. A member may never have been made. The check that follows covers only the members that are marked as within it. On 36 measured main-group bond enthalpies (nearly all to H, halogens or alkyls, and none of them to Ga or In), ωB97M-V is off by a mean of 10 kJ/mol (3.1%), and passes the marks that were set beforehand."], "members": [{"member": "SeH2 (X = H)", "note": "It's within the check.", "ωB97M-V": 322.4, "PBE0-D3(BJ)": 319.9, "r²SCAN-D4": 323.8, "ωB97M(2)": 328.3, "CCSD(T)": 328.1}, {"member": "SeHMe (X = Me)", "note": "It's within the check.", "ωB97M-V": 261.2, "PBE0-D3(BJ)": 263.4, "r²SCAN-D4": 247.5, "ωB97M(2)": 269.6, "CCSD(T)": 262.4}, {"member": "SeHEt (X = Et)", "note": "It's within the check.", "ωB97M-V": 256.0, "PBE0-D3(BJ)": 256.6, "r²SCAN-D4": 241.7, "ωB97M(2)": 267.0, "CCSD(T)": 261.8}, {"member": "SeH(nPr) (X = nPr, propyl)", "note": "It's within the check.", "ωB97M-V": 258.0, "PBE0-D3(BJ)": 258.6, "r²SCAN-D4": 243.9, "ωB97M(2)": 269.4, "CCSD(T)": 264.2}, {"member": "SeH(iPr) (X = iPr, isopropyl)", "note": "It's within the check.", "ωB97M-V": 249.8, "PBE0-D3(BJ)": 247.8, "r²SCAN-D4": 234.0, "ωB97M(2)": 263.2, "CCSD(T)": 259.6}, {"member": "SeH(iBu) (X = iBu, isobutyl)", "note": "It's within the check.", "ωB97M-V": 259.9, "PBE0-D3(BJ)": 260.5, "r²SCAN-D4": 245.4, "ωB97M(2)": 270.8, "CCSD(T)": 265.7}, {"member": "SeH(tBu) (X = tBu, tert-butyl)", "note": "It's within the check.", "ωB97M-V": 245.6, "PBE0-D3(BJ)": 239.6, "r²SCAN-D4": 227.2, "ωB97M(2)": 260.6, "CCSD(T)": 257.9}, {"member": "SeH(CF3) (X = CF3, trifluoromethyl)", "note": "It's within the check.", "ωB97M-V": 268.8, "PBE0-D3(BJ)": 258.7, "r²SCAN-D4": 254.2, "ωB97M(2)": 272.4, "CCSD(T)": 267.6}, {"member": "SeH(vinyl) (X = vinyl, vinyl)", "ωB97M-V": 301.6, "PBE0-D3(BJ)": 305.7, "r²SCAN-D4": 293.0, "ωB97M(2)": 311.7, "CCSD(T)": 304.9}, {"member": "SeHPh (X = Ph)", "ωB97M-V": 308.9, "PBE0-D3(BJ)": 310.2, "r²SCAN-D4": 296.1, "ωB97M(2)": 319.9, "CCSD(T)": 312.5}, {"member": "SeH(SiH3) (X = SiH3, silyl)", "note": "It's within the check.", "ωB97M-V": 316.2, "PBE0-D3(BJ)": 313.3, "r²SCAN-D4": 306.3, "ωB97M(2)": 322.5, "CCSD(T)": 316.8}, {"member": "SeH(SiMe3) (X = SiMe3, trimethylsilyl)", "note": "It's within the check.", "ωB97M-V": 345.9, "PBE0-D3(BJ)": 338.3, "r²SCAN-D4": 332.2, "ωB97M(2)": 351.3, "CCSD(T)": 346.0}, {"member": "SeHF (X = F)", "note": "It's within the check.", "ωB97M-V": 321.2, "PBE0-D3(BJ)": 315.4, "r²SCAN-D4": 320.4, "ωB97M(2)": 322.4, "CCSD(T)": 313.5}, {"member": "SeHCl (X = Cl)", "note": "It's within the check.", "ωB97M-V": 247.2, "PBE0-D3(BJ)": 252.8, "r²SCAN-D4": 250.0, "ωB97M(2)": 247.1, "CCSD(T)": 239.0}, {"member": "SeHBr (X = Br)", "note": "It's within the check.", "ωB97M-V": 196.1, "PBE0-D3(BJ)": 212.2, "r²SCAN-D4": 210.3, "ωB97M(2)": 206.5, "CCSD(T)": 201.1}, {"member": "SeHI (X = I)", "note": "It's within the check. SeH has a degenerate ground state, whose spin–orbit lowering (about 11 kJ/mol to first order) is treated only roughly, and may be missed in part or wholly. Every method shares that error.", "ωB97M-V": 154.7, "PBE0-D3(BJ)": 174.0, "r²SCAN-D4": 168.8, "ωB97M(2)": 168.3, "CCSD(T)": 164.6}, {"member": "SeH(NCO) (X = NCO, isocyanato)", "ωB97M-V": 239.2, "PBE0-D3(BJ)": 247.8, "r²SCAN-D4": 236.6, "ωB97M(2)": 249.6, "CCSD(T)": 239.3}, {"member": "SeH(NH2) (X = NH2, amido)", "ωB97M-V": 233.3, "PBE0-D3(BJ)": 234.0, "r²SCAN-D4": 221.7, "ωB97M(2)": 241.1, "CCSD(T)": 231.0}, {"member": "SeH(NHMe) (X = NHMe, methylamido)", "ωB97M-V": 214.9, "PBE0-D3(BJ)": 214.5, "r²SCAN-D4": 201.5, "ωB97M(2)": 225.9, "CCSD(T)": 218.7}, {"member": "SeH(NHtBu) (X = NHtBu, tert-butylamido)", "ωB97M-V": 218.6, "PBE0-D3(BJ)": 218.5, "r²SCAN-D4": 205.2, "ωB97M(2)": 229.7, "CCSD(T)": 222.5}, {"member": "SeH(NMe2) (X = NMe2, dimethylamido)", "ωB97M-V": 197.1, "PBE0-D3(BJ)": 195.1, "r²SCAN-D4": 182.0, "ωB97M(2)": 210.8, "CCSD(T)": 205.3}, {"member": "SeH(NEtMe) (X = NEtMe, ethylmethylamido)", "ωB97M-V": 195.5, "PBE0-D3(BJ)": 194.0, "r²SCAN-D4": 180.6, "ωB97M(2)": 209.5, "CCSD(T)": 204.5}, {"member": "SeH(NEt2) (X = NEt2, diethylamido)", "ωB97M-V": 193.0, "PBE0-D3(BJ)": 191.8, "r²SCAN-D4": 178.0, "ωB97M(2)": 207.2, "CCSD(T)": 202.7}, {"member": "SeH(NiPr2) (X = NiPr2, diisopropylamido)", "ωB97M-V": 187.7, "PBE0-D3(BJ)": 187.1, "r²SCAN-D4": 169.9, "ωB97M(2)": 199.0, "CCSD(T)": 193.1}, {"member": "SeH(hmds) (X = hmds, bis(trimethylsilyl)amido)", "ωB97M-V": 248.9, "PBE0-D3(BJ)": 247.3, "r²SCAN-D4": 230.6, "ωB97M(2)": 261.6, "CCSD(T)": 256.2}, {"member": "SeH(OH) (X = OH, hydroxo)", "ωB97M-V": 253.9, "PBE0-D3(BJ)": 252.3, "r²SCAN-D4": 249.3, "ωB97M(2)": 261.6, "CCSD(T)": 253.1}, {"member": "SeH(OMe) (X = OMe, methoxo)", "ωB97M-V": 204.8, "PBE0-D3(BJ)": 199.8, "r²SCAN-D4": 194.2, "ωB97M(2)": 217.6, "CCSD(T)": 213.8}, {"member": "SeH(OEt) (X = OEt, ethoxo)", "ωB97M-V": 206.1, "PBE0-D3(BJ)": 201.1, "r²SCAN-D4": 195.6, "ωB97M(2)": 220.3, "CCSD(T)": 217.0}, {"member": "SeH(OiPr) (X = OiPr, isopropoxo)", "ωB97M-V": 214.0, "PBE0-D3(BJ)": 209.3, "r²SCAN-D4": 203.3, "ωB97M(2)": 226.9, "CCSD(T)": 222.7}, {"member": "SeH(OtBu) (X = OtBu, tert-butoxo)", "ωB97M-V": 212.5, "PBE0-D3(BJ)": 208.3, "r²SCAN-D4": 202.2, "ωB97M(2)": 225.2, "CCSD(T)": 221.4}, {"member": "SeH(OSiMe3) (X = OSiMe3, trimethylsiloxo)", "ωB97M-V": 258.7, "PBE0-D3(BJ)": 254.3, "r²SCAN-D4": 245.4, "ωB97M(2)": 270.1, "CCSD(T)": 265.4}, {"member": "SeH(SH) (X = SH, sulfanyl)", "ωB97M-V": 231.5, "PBE0-D3(BJ)": 239.3, "r²SCAN-D4": 233.0, "ωB97M(2)": 235.9, "CCSD(T)": 228.1}, {"member": "SeH(SMe) (X = SMe, methanethiolato)", "ωB97M-V": 225.9, "PBE0-D3(BJ)": 233.0, "r²SCAN-D4": 227.3, "ωB97M(2)": 232.7, "CCSD(T)": 226.5}], "agreement": {"margin": 4.0, "all methods": {"on_each_member's_sign": {"agree": 33, "disagree": 0}, "on_each_pair's_order": {"agree": 449, "disagree": 24, "too_close_to_tell": 55}}, "PBE0-D3(BJ) against ωB97M-V": {"on_each_member's_sign": {"agree": 33, "disagree": 0}, "on_each_pair's_order": {"agree": 480, "disagree": 4, "too_close_to_tell": 44}, "mean_difference": 0.164, "mean_absolute_difference_as_percent_of_the_mean_size": 1.8, "mean_absolute_difference_in_changes_between_members_as_percent_of_their_mean_size": 12.9}, "r²SCAN-D4 against ωB97M-V": {"on_each_member's_sign": {"agree": 33, "disagree": 0}, "on_each_pair's_order": {"agree": 470, "disagree": 15, "too_close_to_tell": 43}, "mean_difference": -9.03, "mean_absolute_difference_as_percent_of_the_mean_size": 4.6, "mean_absolute_difference_in_changes_between_members_as_percent_of_their_mean_size": 17.4}, "ωB97M(2) against ωB97M-V": {"on_each_member's_sign": {"agree": 33, "disagree": 0}, "on_each_pair's_order": {"agree": 483, "disagree": 0, "too_close_to_tell": 45}, "mean_difference": 9.9, "mean_absolute_difference_as_percent_of_the_mean_size": 4.1, "mean_absolute_difference_in_changes_between_members_as_percent_of_their_mean_size": 8.4}, "CCSD(T) against ωB97M-V": {"on_each_member's_sign": {"agree": 33, "disagree": 0}, "on_each_pair's_order": {"agree": 480, "disagree": 2, "too_close_to_tell": 46}, "mean_difference": 4.18, "mean_absolute_difference_as_percent_of_the_mean_size": 2.3, "mean_absolute_difference_in_changes_between_members_as_percent_of_their_mean_size": 11.5}}}, {"quantity": "the length of the bond that breaks, in Å", "methods_and_checks": ["Relaxed in PBE0-D3(BJ), in the DFT code. On 33 measured gas-phase bond lengths, PBE0-D3(BJ) is off by a mean of 0.009 Å (0.5%), and passes the marks that were set beforehand."], "members": [{"member": "SeH2 (X = H)", "PBE0-D3(BJ)": 1.464}, {"member": "SeHMe (X = Me)", "PBE0-D3(BJ)": 1.948}, {"member": "SeHEt (X = Et)", "PBE0-D3(BJ)": 1.957}, {"member": "SeH(nPr) (X = nPr, propyl)", "PBE0-D3(BJ)": 1.955}, {"member": "SeH(iPr) (X = iPr, isopropyl)", "PBE0-D3(BJ)": 1.971}, {"member": "SeH(iBu) (X = iBu, isobutyl)", "PBE0-D3(BJ)": 1.957}, {"member": "SeH(tBu) (X = tBu, tert-butyl)", "PBE0-D3(BJ)": 1.985}, {"member": "SeH(CF3) (X = CF3, trifluoromethyl)", "PBE0-D3(BJ)": 1.957}, {"member": "SeH(vinyl) (X = vinyl, vinyl)", "PBE0-D3(BJ)": 1.889}, {"member": "SeHPh (X = Ph)", "PBE0-D3(BJ)": 1.904}, {"member": "SeH(SiH3) (X = SiH3, silyl)", "PBE0-D3(BJ)": 2.277}, {"member": "SeH(SiMe3) (X = SiMe3, trimethylsilyl)", "PBE0-D3(BJ)": 2.299}, {"member": "SeHF (X = F)", "PBE0-D3(BJ)": 1.753}, {"member": "SeHCl (X = Cl)", "PBE0-D3(BJ)": 2.159}, {"member": "SeHBr (X = Br)", "PBE0-D3(BJ)": 2.31}, {"member": "SeHI (X = I)", "PBE0-D3(BJ)": 2.505}, {"member": "SeH(NCO) (X = NCO, isocyanato)", "PBE0-D3(BJ)": 1.833}, {"member": "SeH(NH2) (X = NH2, amido)", "PBE0-D3(BJ)": 1.843}, {"member": "SeH(NHMe) (X = NHMe, methylamido)", "PBE0-D3(BJ)": 1.837}, {"member": "SeH(NHtBu) (X = NHtBu, tert-butylamido)", "PBE0-D3(BJ)": 1.836}, {"member": "SeH(NMe2) (X = NMe2, dimethylamido)", "PBE0-D3(BJ)": 1.839}, {"member": "SeH(NEtMe) (X = NEtMe, ethylmethylamido)", "PBE0-D3(BJ)": 1.842}, {"member": "SeH(NEt2) (X = NEt2, diethylamido)", "PBE0-D3(BJ)": 1.846}, {"member": "SeH(NiPr2) (X = NiPr2, diisopropylamido)", "PBE0-D3(BJ)": 1.828}, {"member": "SeH(hmds) (X = hmds, bis(trimethylsilyl)amido)", "PBE0-D3(BJ)": 1.861}, {"member": "SeH(OH) (X = OH, hydroxo)", "PBE0-D3(BJ)": 1.8}, {"member": "SeH(OMe) (X = OMe, methoxo)", "PBE0-D3(BJ)": 1.793}, {"member": "SeH(OEt) (X = OEt, ethoxo)", "PBE0-D3(BJ)": 1.791}, {"member": "SeH(OiPr) (X = OiPr, isopropoxo)", "PBE0-D3(BJ)": 1.79}, {"member": "SeH(OtBu) (X = OtBu, tert-butoxo)", "PBE0-D3(BJ)": 1.793}, {"member": "SeH(OSiMe3) (X = OSiMe3, trimethylsiloxo)", "PBE0-D3(BJ)": 1.792}, {"member": "SeH(SH) (X = SH, sulfanyl)", "PBE0-D3(BJ)": 2.19}, {"member": "SeH(SMe) (X = SMe, methanethiolato)", "PBE0-D3(BJ)": 2.18}]}]}